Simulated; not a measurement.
{"formula": "Sr2NiReO6", "space_group": "I4/m", "property": "surface energy and work function", "of": {"face": "(0 0 1)", "termination": "half a plane of Sr2O2, with NiReO4 at 1.97 Å beneath it as cut"}, "method": {"name": "r²SCAN on a slab", "program": "dft", "known_error": "In our r²SCAN tests on four faces of Fe and Ni, work functions were 0.25 to 1.0 eV too low, and Fe's mean surface energy matched measurement; other magnets' are untested."}, "notes": ["The slab was started in the crystal's magnetic order, and no other was tried at the face.", "The surface stress is rough: in our test on one face of a metal, it went from 0.8 to 1.9 N/m with the mesh and the thickness.", "The moments are sizes, for each element's outermost atoms, however deep those lie. Each is within a sphere whose radius is about 0.4 of its atom's shortest bond, so a change in that bond at the face changes the value by that alone.", "The cut leaves half of one plane on each side, and a face that ends in a whole plane can have very different values.", "The cut breaks 39.6 Sr–O (2.60 to 3.00 Å) and 6.6 Ni–O (2.06 Å) bonds per nm², for the two new faces together.", "In r²SCAN+U (U = 2.4 eV on Ni) the crystal is a metal. Here it's relaxed and cut without the U, since our slabs can't be started from the orbitals that it fills with one. The slab's d or f electrons may still have settled in other orbitals than the crystal's, which isn't checked directly.", "The slab's atoms weren't shaken in DFT, so any distortion that orders the orbitals at the face may have been missed. In our tests with a U on six faces whose ions have a choice of orbitals, shaking lowered two surface energies, by 12 and 23%.", "The slab is bare and stoichiometric. A learned potential (PET-OMat) chose its cut and starting positions, from which r²SCAN relaxed it. A reconstruction may have been missed, and no other thickness was tried.", "The values leave out spin–orbit coupling.", "The remaining notes are on the crystal's structure and ground state.", "Without a U, r²SCAN can turn an insulating oxide or halide with moments into a metal.", "The magnetic orders were compared without spin–orbit coupling, which is strong on Re, and can change which is lowest.", "r²SCAN can give a metal moments that are too large, or that the real one lacks, and can choose the wrong order."], "caution": "The crystal's structure or ground state is in some doubt; see the notes after the results.", "structure": {"cell": {"a": 5.502, "c": 8.001}, "sites": [["Sr", "4d", 0, 0.5, 0.25], ["Ni", "2a", 0, 0, 0], ["Re", "2b", 0, 0, 0.5], ["O", "4e", 0, 0, 0.2571], ["O", "8h", 0.2228, 0.2935, 0]], "relaxed_in": "r²SCAN", "starting_structure": "a measured one from the Crystallography Open Database", "slab": {"atoms": 60, "thickness_A": 12.0, "surface_cell": {"a": 7.82, "b": 7.74, "gamma": 89.7}}}, "values": {"surface_energy_J_per_m2": 1.17, "work_function_eV": 2.42, "tensile_surface_stress_averaged_over_directions_N_per_m": 0.2, "outer_atoms_move_out_from_slab_middle_A": {"O": -0.1, "Sr": -0.49}, "moment_within_spheres_of_topmost_atoms_μB": {"Ni": 1.18, "Re": 0.09}, "their_moment_within_spheres_in_the_crystal_μB": {"Ni": 1.68, "Re": 0.45}}, "ground_state": {"method": "r²SCAN", "program": "dft", "energy_above_hull_meV_per_atom": 8, "magnetic_order": "ferromagnetic", "kind_of_order_is_decided_in_this_method": false}, "notes_on_the_results": {"notes": ["Another cut of this face gives 1.25 J/m², as the mean of its two sides.", "The remaining notes are on the crystal's structure and ground state.", "The magnetic order is undecided, since the lowest states are too close to rank with confidence.", "A distortion to a lower symmetry strains the crystal by up to 0.6% and shifts atoms by up to 0.01 Å, which is averaged out in the structure that is given."]}, "run_times": {"this_property": ["The learned potential PET-OMat, first guess at the structure, which DFT may not use (20 atoms): 8 s on 4 vCPUs (AMD EPYC).", "The learned potential PET-OMat, screening and relaxations of candidate slabs, 4 runs: from 1.9 min (at most 96 atoms, 1 face) to 9.4 min (at most 157 atoms, 6 faces) on 16 vCPUs (AMD EPYC), summing to 19 min.", "r²SCAN relaxation in a fixed cell, 4 runs (spin-polarised, cell with vacuum): from 22 min (40 atoms, 49 k-points, 8 steps) to 75 min (60 atoms, 28 k-points, 13 steps) on 16 vCPUs, summing to 3.4 h.", "r²SCAN relaxation in a fixed cell, 2 runs (spin-polarised, cell with vacuum): 25 min (60 atoms, 25 k-points, 9 steps) and 89 min (40 atoms, 49 k-points, 12 steps) on 32 vCPUs (AMD EPYC).", "r²SCAN single point, 9 runs (spin-polarised): from 5.3 min (20 atoms, 900 k-points) to 44 min (60 atoms, 60 k-points, cell with vacuum) on 16 vCPUs, summing to 2.4 h.", "r²SCAN single point with band energies (60 atoms, 60 k-points, bands at 22 k-points, spin-polarised, cell with vacuum): 28 min on 16 vCPUs (Intel Xeon).", "r²SCAN relaxation in a fixed cell, with its SCF unconverged (40 atoms, 49 k-points, spin-polarised, cell with vacuum, 5 steps): 37 min on 16 vCPUs (AMD EPYC).", "Together these used 176 vCPU-hours.", "These runs were for 6 cuts of its faces together."]}}